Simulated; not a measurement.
{"formula": "Co8Rh2Pt", "space_group": "C2/m", "property": "electric field gradients and quadrupole couplings", "method": {"name": "r²SCAN", "program": "dft", "known_error": "These runs use the DFT code's usual PAW data, as the ground state did."}, "notes": ["The gradients are for atoms at rest. Vzz is the tensor's principal value of largest size. A coupling is the size of eQVzz/h, for the isotope's tabulated quadrupole moment Q (Stone, IAEA, INDC(NDS)-0833, 2021). A site's number counts its element's sites in the structure's order.", "Spin–orbit coupling is left out, which can move the gradients at and beside Pt. In our tests it moved some heavy elements' by next to nothing, and Bi's in Bi₂Se₃ by over half.", "We haven't compared a gradient at Pt with measurement, so the known error doesn't cover it.", "The gradients are those of the magnetic state, whose order, uneven filling of the orbitals or slight distortion can give a site a gradient or an asymmetry that the structure's symmetry forbids. Where it makes a site's atoms differ, the largest is given. An NQR line leaves out the hyperfine field of that order, which would split it.", "The remaining notes are on the crystal's structure and ground state.", "r²SCAN puts the magnetic metals Cr, Fe and Co too low in energy beside many of their compounds, so one that has been made can seem unstable, most of all where that element is among its competing phases.", "The magnetic orders were compared without spin–orbit coupling, which is strong on Rh, and can change which is lowest.", "r²SCAN can give a metal moments that are too large, or that the real one lacks, and can choose the wrong order."], "caution": "Some of these results are doubtful; see the notes after them.", "structure": {"cell": {"a": 13.078, "b": 3.637, "c": 5.792, "beta": 106.04}, "sites": [["Co", "4i", 0.0875, 0, 0.4586], ["Co", "4i", 0.1818, 0, 0.9093], ["Co", "4i", 0.3614, 0, 0.8203], ["Co", "4i", 0.4566, 0, 0.282], ["Rh", "4i", 0.2749, 0, 0.3568], ["Pt", "2a", 0, 0, 0]], "relaxed_in": "r²SCAN", "starting_structure": "a calculated one from the Alexandria database"}, "values": {"sites": {"Co1": {"Vzz_1e21_V_per_m2": 0.69, "asymmetry": 0.68, "isotope": "59Co", "quadrupole_coupling_size_MHz": 7.03, "highest_NQR_line_MHz": 1.43}, "Co2": {"Vzz_1e21_V_per_m2": 0.9, "asymmetry": 0.42, "isotope": "59Co", "quadrupole_coupling_size_MHz": 9.18, "highest_NQR_line_MHz": 1.93}, "Co3": {"Vzz_1e21_V_per_m2": -1.82, "asymmetry": 0.7, "isotope": "59Co", "quadrupole_coupling_size_MHz": 18.5, "highest_NQR_line_MHz": 3.76}, "Co4": {"Vzz_1e21_V_per_m2": 0.44, "asymmetry": 0.44, "isotope": "59Co", "quadrupole_coupling_size_MHz": 4.48, "highest_NQR_line_MHz": 0.941}, "Rh": {"Vzz_1e21_V_per_m2": 1.71, "asymmetry": 0.84}, "Pt": {"Vzz_1e21_V_per_m2": -2.01, "asymmetry": 0.05, "Vzz_axis": "at 49° to its shortest bond (to Co)"}}}, "ground_state": {"method": "r²SCAN", "program": "dft", "energy_above_hull_meV_per_atom": 41, "magnetic_order": "ferromagnetic"}, "notes_on_the_results": {"notes": ["At Pt, a coarser mesh of k-points changes the gradient by 10%.", "By Löwdin's projections in the DFT code, Pt's d orbitals hold 9.08 electrons, and dxy + dx²−y² − (dxz + dyz)/2 − dz² is −0.02, with z along the axis of Vzz. These counts move charge from anions to cations, so they compare only between sites with like neighbours, and to about 0.03 electron. A positive imbalance makes Vzz more positive, but uneven p orbitals, which aren't counted, often outweigh it.", "The gradient at Pt is what is left of large parts that cancel.", "At Co1, Co2, Co3, Co4 and Rh, a coarser mesh of k-points may change the gradient by up to a quarter, or by 0.04 × 10²¹ V/m² where it is small.", "Where the asymmetry is near 1, Vzz's sign and axis say little."]}, "run_times": {"this_property": ["r²SCAN single point with electric field gradients (11 atoms, 1,440 k-points, spin-polarised): 3.2 min on 16 vCPUs (Intel Xeon).", "r²SCAN single point with electric field gradients on a coarser k-mesh as a check (11 atoms, 756 k-points, spin-polarised): 74 s on 16 vCPUs (Intel Xeon).", "r²SCAN single point (11 atoms, 768 k-points, spin-polarised): 92 s on 16 vCPUs (AMD EPYC).", "Together these used 96 vCPU-minutes."]}}